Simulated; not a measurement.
{"formula": "MgCrIr2", "space_group": "P4/mmm", "property": "magnetic ordering temperature, exchange couplings and magnons", "method": {"name": "r²SCAN linear response, with a classical Monte Carlo", "program": "The DFT code and UppASD 6.0.2"}, "notes": ["These values belong to the calculated collinear order, which may well not be the real one, and another order would have others.", "The spins are turned slightly, with all the electrons free to relax, and the energy is mapped on E = −Σ J e·e over pairs of unit vectors, so a positive J favours parallel spins.", "The model leaves out anisotropy, which can hold a collinear order against a small gain.", "The Curie–Weiss temperature is much rougher than an ordering temperature, and can have the wrong sign where couplings compete.", "A coupling's neighbours are the number of such pairs that an atom of its first site has, on average.", "The values leave out spin–orbit coupling.", "The remaining notes are on the crystal's structure and ground state.", "r²SCAN puts the magnetic metals Cr, Fe and Co too low in energy beside many of their compounds, so one that has been made can seem unstable, most of all where that element is among its competing phases.", "r²SCAN can give a metal moments that are too large, or that the real one lacks, and can choose the wrong order."], "caution": "Some of these results are doubtful; see the notes after them.", "structure": {"cell": {"a": 3.033, "c": 6.163}, "sites": [["Mg", "1a", 0, 0, 0], ["Cr", "1b", 0, 0, 0.5], ["Ir", "2h", 0.5, 0.5, 0.265]], "relaxed_in": "r²SCAN", "starting_structure": "a calculated one from the Alexandria database"}, "values": {"neel_temperature_K": null, "mean_field_temperature_K": null, "curie_weiss_temperature_K": -271, "model_keeps_the_order": false, "magnon_bandwidth_meV": null, "mean_spins_with_what_they_induce_μB": {"Cr": 2.3}, "chief_couplings": [{"pair": "Cr–Cr", "distance_Å": 3.03, "neighbours": 2, "spins": "opposed", "J_meV": -19.5}, {"pair": "Cr–Cr", "distance_Å": 3.03, "neighbours": 2, "spins": "parallel", "J_meV": -6.6}, {"pair": "Cr–Cr", "distance_Å": 4.29, "neighbours": 4, "spins": "opposed", "J_meV": -5.4}, {"pair": "Cr–Cr", "distance_Å": 6.07, "neighbours": 2, "spins": "parallel", "J_meV": 4.2}, {"pair": "Cr–Cr", "distance_Å": 6.07, "neighbours": 2, "spins": "parallel", "J_meV": 0.1}, {"pair": "Cr–Cr", "distance_Å": 6.16, "neighbours": 2, "spins": "opposed", "J_meV": -5.2}, {"pair": "Cr–Cr", "distance_Å": 6.78, "neighbours": 4, "spins": "parallel", "J_meV": 0.7}, {"pair": "Cr–Cr", "distance_Å": 6.78, "neighbours": 4, "spins": "opposed", "J_meV": -0.6}, {"pair": "Cr–Cr", "distance_Å": 9.1, "neighbours": 2, "spins": "parallel", "J_meV": 3.8}, {"pair": "Cr–Cr", "distance_Å": 9.1, "neighbours": 2, "spins": "opposed", "J_meV": 0.2}, {"pair": "Cr–Cr", "distance_Å": 12.13, "neighbours": 2, "spins": "parallel", "J_meV": -3.3}, {"pair": "Cr–Cr", "distance_Å": 12.13, "neighbours": 2, "spins": "parallel", "J_meV": 1.0}]}, "ground_state": {"method": "r²SCAN", "program": "dft", "energy_above_hull_meV_per_atom": 10, "magnetic_order": "antiferromagnetic"}, "notes_on_the_results": {"notes": ["In this calculation it is a metal.", "All of one atom's couplings add up to: Cr +79.7 meV. In such a sum each counts as positive where it favours this order. The model fades them out between 12 and 24 Å, and each sum is of the faded ones, though the chief couplings are given whole. Pairs that the crystal's symmetry relates have different couplings in this order, which no Heisenberg model on a rigid lattice would give. One cause may be that the order strains the cell, so that the pairs' lengths differ from those listed by up to 0.02 Å. The couplings are therefore averaged for all but the magnons, and then add up to: Cr +38.1 meV. In the model, parallel spins lie 54 meV per spin above this order, with the structure held.", "Cooled in UppASD, the model ends in a spiral or canted state, 2.2 meV per spin below this order. That gain is 10.4% of the cooled state's energy. In that state the Cr–Cr pairs at 9.10 Å that are opposed in this order have a mean cosine of 0.00, and the Cr–Cr pairs at 12.13 Å that are parallel in this order have a mean cosine of +0.25.", "In a classical Monte Carlo (UppASD) the cooled state orders at 78 K, against 165 K in mean field. Since that state isn't the collinear order that was calculated, neither of its temperatures is given as a value. Couplings from small turns may not hold so far from the calculated order, so they suggest only that turning some spins would lower it.", "The response is on a k-mesh of 768 points, with a smearing of 0.1 eV.", "A metal's distant couplings converge slowly. In our test on 142 metals of up to 16 atoms, by the force theorem, a k-mesh 1.5 times as fine, with the couplings faded out by 36 Å, changed the mean-field temperature by a median 1%. It changed those stiffnesses and magnon speeds that we would give as values by a median 3%, and one in ten by over 14%, and it reversed the order's stability against small turns in 9 of the metals.", "The remaining notes are on the crystal's structure and ground state.", "The crystal's relaxation moved far from the starting structure.", "In its magnetic order, a distortion strains the crystal by up to 0.2%, which is averaged out in the structure that is given."]}, "run_times": {"this_property": ["r²SCAN single point (8 atoms, 168 k-points, spin-polarised, light settings): 19 s on 4 vCPUs (Intel Xeon).", "r²SCAN single point with exchange couplings (8 atoms, 768 k-points, spin-polarised): 5.4 min on 8 vCPUs (Intel Xeon).", "UppASD, classical Heisenberg Monte Carlo temperature scan with the model's ground state and spin waves (2 spins and 1,014 couplings per cell, supercells of some thousands of spins): 21 min on 2 vCPUs (AMD EPYC).", "Together these used 86 vCPU-minutes."]}}